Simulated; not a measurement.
{"formula": "Sc2RuIrGa4", "space_group": "Amm2", "property": "Mössbauer parameters", "of": {"nucleus": "193Ir"}, "method": {"name": "r²SCAN", "program": "dft", "known_error": "These runs use's own PAW data, which differ from the ground state's."}, "notes": ["Spin–orbit coupling is left out, which can move the gradients at and beside Ir. In our tests it moved some heavy elements' by next to nothing, and Bi's in Bi₂Se₃ by over half."], "values": {"sites": {"Ir": {"isomer_shift_mm_per_s": 0.6, "quadrupole_splitting_mm_per_s": 2.91, "Vzz_1e21_V_per_m2": 18.5, "asymmetry": 0.33, "Vzz_axis": "along a"}}}, "structure": {"cell": {"a": 6.543, "b": 4.205, "c": 9.681}, "sites": [["Sc", "2a", 0, 0, 0], ["Sc", "2b", 0.5, 0, 0.1627], ["Ru", "2a", 0, 0, 0.2812], ["Ir", "2b", 0.5, 0, 0.8765], ["Ga", "4c", 0.198, 0, 0.7111], ["Ga", "4c", 0.3005, 0, 0.4459]], "relaxed_in": "r²SCAN", "starting_structure": "a calculated one from the Open Quantum Materials Database"}, "ground_state": {"method": "r²SCAN", "program": "dft", "energy_above_hull_meV_per_atom": 75, "magnetic_order": "none"}, "notes_on_the_results": {"notes": ["The parameters are for atoms at rest. Velocities are for the γ ray of 73 keV. The splitting has the sign of eQVzz, for the ground level's tabulated quadrupole moment Q of +751 mb (Stone, IAEA, INDC(NDS)-0833, 2021).", "By Löwdin's projections in the DFT code, Ir's d orbitals hold 8.14 electrons, and dxy + dx²−y² − (dxz + dyz)/2 − dz² is +0.01, with z along the axis of Vzz. These counts move charge from anions to cations, so they compare only between sites with like neighbours, and to about 0.03 electron. A positive imbalance makes Vzz more positive, but uneven p orbitals, which aren't counted, often outweigh it.", "The isomer shift is against Ir metal, from the density at the nucleus by a straight line that is fitted to the measured shifts of 7 sites. So few sites make the known error itself unsure, and five of them are complex ions, which we calculated in salts of our own choice."]}, "run_times": {"this_property": ["r²SCAN single point with electric field gradients (8 atoms, 3,240 k-points): 2.8 min on 4 vCPUs (Intel Xeon).", "r²SCAN single point with electric field gradients on a coarser k-mesh as a check (8 atoms, 1,350 k-points): 58 s on 4 vCPUs (Intel Xeon).", "r²SCAN single point (8 atoms, 750 k-points): 35 s on 4 vCPUs (AMD EPYC).", "Together these used 18 vCPU-minutes."]}}